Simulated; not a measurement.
{"formula": "Zn4TeSe3", "space_group": "P-43m", "property": "point defect", "of": {"defect": "F on Te's site"}, "method": {"name": "r²SCAN+rVV10 supercell at one k-point, searched from several starting structures in PBEsol, corrected for its size, and set against HSE06's band edges, with the energies of the states that are stable or nearly so from a larger supercell of 96 atoms", "program": "VASP 6.6.1, with our DFT code for the band edges and the permittivity, and pydefect 0.10.1 for the correction", "known_error": "Twenty donors' levels were 0.15 eV from measured ones on average, but the seven deeper than 0.1 eV were 0.4 off and the worst 1.4; formation energies were 0.5 eV off for Schottky and Frenkel pairs, nearly all in halides, and a like calculation of neutral oxygen vacancies was 0.8 eV off; those tests had no larger supercell."}, "notes": ["Charges from +1 to −1 were calculated, in a supercell of 48 atoms whose images lie 10.0 Å apart. There, at one mean-value k-point, away from Γ, VASP relaxed nine defect structures with PBEsol, and then, with r²SCAN+rVV10, the best at each charge that the defect held. A relaxation stops, often at its first step in the second functional, once it is predicted to gain under 4 meV more in the first or 8 meV in the second, and that gain is counted. One that runs out of steps may have up to 50 meV left. The size correction (after Kumagai and Oba) uses a static permittivity of 9.7.", "F₂ is taken as no richer than at 1000 K and 1 bar, and all else is at 0 K.", "Only the nearest neighbours are listed, so longer bonds may be left out.", "The remaining notes are on the crystal's structure and ground state.", "The gap in r²SCAN+rVV10 is typically 20 to 30% too narrow, by our tests.", "With spin–orbit coupling a gap in r²SCAN+rVV10 is usually too narrow, so it needn't be nearer the real one than the gap without."], "values": {"host_band_gap_eV": 2.13, "stable_charges": [1, -1], "transition_levels": [{"charges": "+1/-1", "above_valence_band_eV": 1.61, "below_conduction_band_eV": 0.52}], "formation_energy_with_fermi_level_at_valence_band_top_eV": {"+1": 0.23, "0": 2.22, "-1": 3.44}, "formation_energy_with_fermi_level_in_mid_gap_eV": 1.29, "growth_for_these_energies": {"favours_the_defect": "most", "chemical_potentials_from_elements_at_0_K_eV": {"F": -3.93, "Te": -1.07}, "in_equilibrium_with": ["the phases into which the crystal would decompose, in its place", "elemental Zn", "solid ZnSe from the Materials Project", "solid ZnF₂ from the Materials Project"]}, "capture_of_a_carrier": {"charge_before": -1, "captures": "hole", "zero_phonon_line_eV": 1.22, "relaxation_energy_eV": 0.57, "mean_phonon_energy_meV": 22, "huang_rhys_factor": 26.4, "classical_barrier_to_nonradiative_capture_eV": 0.19, "emission_peak_if_radiative_eV": 0.65, "emission_width_at_300_K_eV": 0.41}}, "structure": {"cell": {"a": 5.754}, "sites": [["Zn", "4e", 0.2591, 0.2591, 0.2591], ["Te", "1a", 0, 0, 0], ["Se", "3c", 0, 0.5, 0.5]], "relaxed_in": "r²SCAN+rVV10", "starting_structure": "an ordered model of a disordered alloy, made by putting other elements into a structure from the Materials Project or the Crystallography Open Database and relaxing it with the learned potential PET-OMat"}, "ground_state": {"method": "r²SCAN+rVV10", "program": "our DFT code", "energy_above_hull_meV_per_atom": 20, "magnetic_order": "none"}, "notes_on_the_results": {"notes": ["Aligned by the mean electrostatic potential, HSE06's valence-band top lies 0.30 eV below r²SCAN+rVV10's, and its conduction-band bottom 0.26 eV above r²SCAN+rVV10's, whose gap is 1.57 eV with the supercell's settings. These values leave out spin–orbit coupling, which narrows the ground state's gap by 0.17 eV. Unless it is said below, a deep level stays put while those edges move, so its depth changes by that edge's shift.", "With r²SCAN+rVV10, VASP also relaxed the states that are stable or nearly so in a larger supercell, of 96 atoms whose images lie 14.1 Å apart, and corrected them likewise. That changed their energies by −0.01 eV at +1, −0.04 eV at 0 and −0.06 eV at −1. The results include those changes, while the structures, the relaxation that follows a capture and any other state's energy are the first cell's. Counting from the valence-band top, the first cell alone gave (+1/−1) at 1.64 eV.", "The level (+1/−1) takes more than one electron at once (negative U), and there the charge 0 lies 0.39 eV higher.", "At a charge of +1, it has 2 Zn at 2.02 Å, where Te had 4 Zn at 2.58 Å (of which 2 Zn are now 3.23 to 3.32 Å away), and lies 0.6 Å off the site. At a charge of −1, it has 2 Zn at 1.98 Å, where Te had 4 Zn at 2.58 Å (of which 2 Zn are now 2.89 to 3.00 Å away), and lies 1.1 Å off the site, and one Zn atom has moved 1.1 Å towards the defect's site.", "These energies put the crystal 20 meV per atom above its competing phases of other formulas, which is within the functional's error, so it is taken as level with them, which narrows the chemical potentials' range or fixes them.", "At a charge of −1 the defect can capture a hole from the valence-band top, which frees 1.22 eV. The atoms then move, by 5.6 amu^½ Å in mass-weighted distance, and give 0.57 eV to phonons, so the emission peaks at 0.65 eV. Of that relaxation, 0.07 eV is the correction for the cell's size, mostly for the ions' polarisation beyond it. The motion and its forces are only those within the cell. By the forces that set off that motion, the phonons' mean energy is 22 meV, and so the Huang–Rhys factor is 26. That makes the band 0.26 eV wide at half its height in the cold, and 0.41 eV at 300 K. The two states' parabolas cross 0.19 eV up, which is the classical barrier to capture without light. Any error in HSE06's gap passes into these energies. This capture is at the level (0/−1), 1.22 eV above the valence-band top and 0.91 eV below the conduction-band bottom. That isn't among the levels above, since the state at a charge of 0 misses being stable by 0.39 eV where it comes nearest. In that state, with one unpaired electron and 45% of the atoms' spin on two Zn, it has 4 Zn at 2.04 to 2.75 Å, where Te had 4 Zn at 2.58 Å, and lies 0.7 Å off the site. Stiff modes rule the phonons' mean energy, so the Huang–Rhys factor is a lower bound. In our tests in GaN, this method's emission peaks were 0.15 to 0.9 eV too low."]}, "run_times": {"this_property": ["Our DFT code, r²SCAN single point, 2 runs (8 atoms): 8 s (54 k-points) and 8 s (256 k-points) on 4 vCPUs (AMD EPYC).", "Our DFT code, r²SCAN single point with band energies, 3 runs (8 atoms): from 7 s (54 k-points, bands at 3 k-points) to 10 s (54 k-points, bands at 36 k-points) on 4 vCPUs (AMD EPYC), summing to 25 s.", "Our DFT code, HSE06 single point (8 atoms, 54 k-points): 17 s on 16 vCPUs (AMD EPYC).", "Our DFT code, r²SCAN DFPT Γ-point phonons, permittivity and Born charges with their ground state (8 atoms, 5×5×5 k-mesh, 7×7×7 k-mesh for the density and further k-points of its own for the field's response): 40 s on 16 vCPUs (AMD EPYC).", "pydefect, finite-size charge corrections, 15 runs: 2 to 5 s each on 4 vCPUs (AMD EPYC), summing to 42 s.", "Its runs, timed or not, include those on the perfect crystal, and any on an element, but not those behind its hull of competing phases."]}}